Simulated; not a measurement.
{"formula": "SmCr2B6", "space_group": "Immm", "property": "phonon-limited electrical resistivity", "method": {"name": "An attempt at harmonic phonons and their coupling to each spin's electrons by linear response in PBEsol, without spin–orbit coupling", "program": "our DFT code", "known_error": "It leaves out magnons and disorder of the spins, and in our tests it gave 0.24 to 0.79 times the measured resistivities of seven magnets that are ordered at 300 K, and Fe's current a polarisation of 21%, against 77% measured in a film (arXiv:2412.20531), but no crystal in those tests has 4f moments."}, "notes": ["It's in PBEsol since we don't run r²SCAN's linear response on magnets.", "The remaining notes are on the crystal's structure and ground state.", "Sm is calculated as trivalent, with its 4f electrons held in the core, so their moment and levels are left out. Its PAW file is pslibrary's, regenerated with an added f projector that was set by agreement with VASP.", "r²SCAN puts the magnetic metals Cr, Fe and Co too low in energy beside many of their compounds, so one that has been made can seem unstable, most of all where that element is among its competing phases.", "r²SCAN can give a metal moments that are too large, or that the real one lacks, and can choose the wrong order."], "structure": {"cell": {"a": 3.101, "b": 6.564, "c": 8.288}, "sites": [["Sm", "2a", 0, 0, 0], ["Cr", "4j", 0.5, 0, 0.3454], ["B", "4h", 0, 0.14, 0.5], ["B", "8l", 0, 0.2357, 0.3029]], "relaxed_in": "r²SCAN", "starting_structure": "a calculated one from the Materials Project"}, "values": {"resistivity_300K_microohm_cm": null}, "ground_state": {"method": "r²SCAN", "program": "our DFT code", "energy_above_hull_meV_per_atom": 13, "magnetic_order_without_4f_moments": "antiferromagnetic"}, "notes_on_the_results": {"notes": ["No value is given. PBEsol loses its moments, so the response would be of another state than the ground state's. Either state may be the real one."]}, "run_times": {"this_property": ["Our DFT code, PBEsol single point (18 atoms, 60 k-points, spin-polarised): 15 s on 4 vCPUs (Intel Xeon).", "Our DFT code, PBEsol single point, 2 runs (18 atoms, 567 k-points): 7 s and 18 s (spin-polarised) on 16 vCPUs.", "Our DFT code, PBEsol relaxation (18 atoms, 245 k-points, 6 steps): 21 s on 16 vCPUs (Intel Xeon).", "Together these used 13 vCPU-minutes."]}}